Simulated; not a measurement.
{"series": "Knocking H off Si₀.₅Ge₀.₅(100)-(2×1), with one H on each dimer atom, from atom 75", "what_changes": "the kick's angle from the normal, at one azimuth", "about": "These values are gathered from the members' own records, and the series may have further members that aren't given here. A pair of members is compared in the methods that have both. The methods disagree on it if two put it in opposite orders, each by more than any stated margin, and it's otherwise too close to tell if one is within that margin. Signs are counted likewise. A percentage is null where the mean size is within the margin. Agreement between methods doesn't show that they're right.", "quantities": [{"quantity": "the least kick that takes it off, in eV", "methods_and_checks": ["Molecular dynamics in r²SCAN in VASP, on few k-points, with each threshold found to within 3%. Where surfaces are compared, each has one site, chosen for its few bonds to the host, and beside a foreign atom if any is. It needn't be the easiest site. A group's atoms all get the same velocity, and the threshold for a recoil of just one of them could be quite different. A sample was searched again in other functionals. Three thresholds in r²SCAN were checked against electron-beam damage. A threshold's largest part is the energy to free an atom, which was checked by 24 elements' cohesive energies, without zero-point or spin–orbit terms. In r²SCAN those are a mean of 0.36 eV (6%) off, and the differences between elements 0.51 eV (25%), of which 94% have the right sign. The three thresholds meet the marks that were set beforehand, and those differences miss theirs, of 20%. Neither check has a surface of this sort, so it's unchecked."], "members": [{"member": "0°", "r²SCAN": 3.24}, {"member": "25°", "r²SCAN": 3.35}, {"member": "50°", "note": "After a weaker kick it comes back while moving fast sideways, and might then bounce off.", "r²SCAN": 3.94}]}, {"quantity": "the frozen removal energy, in eV", "methods_and_checks": ["In VASP, on few k-points. The energy to take the kicked atoms far away with every atom frozen, theirs and the slab's, as single points on the r²SCAN structure. The slab and the free atoms are each neutral, and each the lowest that a few starting spins led to. The other methods start from r²SCAN's electronic states, and only rVV10 has long-range dispersion. Nothing relaxes, so it's more than a desorption energy. It can't be measured."], "members": [{"member": "0°", "r²SCAN": 3.17, "r²SCAN+rVV10": 3.18, "PBEsol": 3.16, "RPBE": 2.96, "HSE06": 3.15}, {"member": "25°", "r²SCAN": 3.17, "r²SCAN+rVV10": 3.18, "PBEsol": 3.16, "RPBE": 2.96, "HSE06": 3.15}, {"member": "50°", "r²SCAN": 3.17, "r²SCAN+rVV10": 3.18, "PBEsol": 3.16, "RPBE": 2.96, "HSE06": 3.15}], "agreement": {"margin": 0.1, "all methods": {"on_each_member's_sign": {"agree": 3, "disagree": 0}, "on_each_pair's_order": {"agree": 0, "disagree": 0, "too_close_to_tell": 3}}, "r²SCAN+rVV10 against r²SCAN": {"on_each_member's_sign": {"agree": 3, "disagree": 0}, "on_each_pair's_order": {"agree": 0, "disagree": 0, "too_close_to_tell": 3}, "mean_difference": 0.01, "mean_absolute_difference_as_percent_of_the_mean_size": 0.3, "mean_absolute_difference_in_changes_between_members_as_percent_of_their_mean_size": null}, "PBEsol against r²SCAN": {"on_each_member's_sign": {"agree": 3, "disagree": 0}, "on_each_pair's_order": {"agree": 0, "disagree": 0, "too_close_to_tell": 3}, "mean_difference": -0.01, "mean_absolute_difference_as_percent_of_the_mean_size": 0.3, "mean_absolute_difference_in_changes_between_members_as_percent_of_their_mean_size": null}, "RPBE against r²SCAN": {"on_each_member's_sign": {"agree": 3, "disagree": 0}, "on_each_pair's_order": {"agree": 0, "disagree": 0, "too_close_to_tell": 3}, "mean_difference": -0.21, "mean_absolute_difference_as_percent_of_the_mean_size": 6.6, "mean_absolute_difference_in_changes_between_members_as_percent_of_their_mean_size": null}, "HSE06 against r²SCAN": {"on_each_member's_sign": {"agree": 3, "disagree": 0}, "on_each_pair's_order": {"agree": 0, "disagree": 0, "too_close_to_tell": 3}, "mean_difference": -0.02, "mean_absolute_difference_as_percent_of_the_mean_size": 0.6, "mean_absolute_difference_in_changes_between_members_as_percent_of_their_mean_size": null}}}]}